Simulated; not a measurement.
{"formula": "SiC", "space_group": "R3m", "property": "relaxed structure and formation energy", "method": {"name": "r²SCAN", "program": "dft", "known_error": "On alloys and other crystals with few anions or none in our tests, it missed measured formation enthalpies by 0.05 eV per atom and volumes by 1.5% on average. Its competing phases and elements may have used one too. Put on one zero, their energies agreed within 0.13 meV per atom in nine of ten, but about one magnetic run in fifty ended in another state."}, "notes": ["A learned potential took the relaxation's first steps, and DFT finished it. No distortion of lower symmetry was looked for, except any that an order of spins or orbitals brings, so the crystal may be unstable against one.", "The hull is built from a list of measured and predicted phases of these elements, in the same method. Most of those were relaxed by a learned potential and then loosely by DFT, which in a few left the potential's cell as it was.", "A label such as Si1 counts that element's sites, in the structure's order.", "The formation energy is relative to diamond Si and graphite.", "The list of phases keeps few compounds that are far from stable, so others may well be bound, and the lowest mixture would then be lower.", "The gap in r²SCAN is typically 20 to 30% too narrow, by our tests."], "caution": "Some of these results are doubtful; see the notes after them.", "values": {"formation_energy_eV_per_atom": -0.3, "energy_above_hull_meV_per_atom": 0, "cohesive_energy_eV_per_atom": 6.44, "band_gap_eV": 2.09, "gap_is_direct": false, "least_direct_gap_eV": 3.23, "density_g_per_cm3": 3.22, "volume_Å3_per_atom": 10.33, "magnetic_order": "none", "dimensions_of_bonding": 3, "is_polar": true, "nearest_neighbours_Å": {"Si–C": 1.88}, "neighbours": {"Si1, Si2, Si3, Si4, Si5, Si6, Si7 and Si8": "4 C at 1.88 to 1.89 Å [SiC₄ tetrahedron]", "C1, C2, C3, C4, C5, C6, C7 and C8": "4 Si at 1.88 to 1.89 Å"}, "shortest_distances_of_other_pairs_Å": {"Si–Si": 3.08}, "lowest_mixture_of_other_formulas": [{"formula": "C", "share_of_atoms": 0.5}, {"formula": "Si", "share_of_atoms": 0.5}], "energy_above_that_mixture_meV_per_atom": -300}, "measured": ["Measured at an unlisted temperature: a = 3.082 Å and c = 60.490 Å (Acta Crystallographica 18, 128, 1965; COD 2310588). The relaxed volume is 0.3% smaller. In the measured cell, the relaxed fractional coordinates put every atom within 0.04 Å of its measured place.", "The measured band gap is 2.73 eV, the lowest indirect exciton gap, at an unstated temperature, taken here to be of the form with space group R3m (quoted by Adachi, Optical Constants of Crystalline and Amorphous Semiconductors, 1999).", "The measured birefringence is 0.0369, for yellow light, by interference fringes in a prism, on a nitrogen-doped crystal (Golightly, The Canadian Mineralogist, 1969).", "A measured gap includes the effects of vibrations and of spin–orbit coupling, which usually narrow it, and an optical one is lower again by the exciton's binding. Where the gap is indirect, a value that isn't said to be direct or indirect may be the lowest direct gap.", "Measured: band gap 2.73 eV (24R, indirect, exciton energy gap, free-exciton binding energy not added, low temperature, optical absorption and luminescence).", "Measured: band gap 2.73 eV (24-layer polytype, optical).", "Measured: band gap 2.73 eV (24R, indirect, exciton energy gap (exciton binding energy not added), low temperature, optical absorption and luminescence).", "Measured on SiC (phase not stated): cohesive energy 6.34 eV per atom.", "Measured on SiC (phase not stated): cohesive energy 283 kcal/mol (heat of vaporization).", "Measured on SiC (phase not stated): cohesive energy 1230 kJ/mol (enthalpy of atomization).", "Measured on SiC (hexagonal, P63mc): density 3.2 g/cm³ (300 K).", "Measured on SiC (moissanite (hexagonal), P63mc): density 3.2 g/cm³.", "Measured on SiC (6H, P63mc): density 3.22 g/cm³ (ceramic, 298 K, hot-pressed SiC-N grade, minor sintering additives, about 0.6 wt% O).", "Measured on SiC (cubic, beta, F-43m): formation enthalpy -65.3 kJ/mol (298.15 K).", "Measured on SiC (phase not stated): formation enthalpy -65.3 kJ/mol (298 K, marked uncertain).", "Measured on SiC (cubic, beta, F-43m): formation enthalpy -65.3 kJ/mol, or -0.338 eV/atom (298.15 K).", "Measured on SiC (3C, F-43m): smallest direct gap 6.0 eV (298 K).", "Measured on SiC (cubic, F-43m): smallest direct gap 6.0 eV (300 K).", "Measured: volume 10.37 Å³/atom (24-layer polytype, diffraction)."], "structure": {"cell": {"a": 3.079, "c": 60.41}, "sites": [["Si", "3a", 0, 0, 0], ["Si", "3a", 0, 0, 0.0834], ["Si", "3a", 0, 0, 0.2083], ["Si", "3a", 0, 0, 0.2917], ["Si", "3a", 0, 0, 0.4584], ["Si", "3a", 0, 0, 0.5833], ["Si", "3a", 0, 0, 0.7084], ["Si", "3a", 0, 0, 0.8333], ["C", "3a", 0, 0, 0.0312], ["C", "3a", 0, 0, 0.1146], ["C", "3a", 0, 0, 0.2395], ["C", "3a", 0, 0, 0.3229], ["C", "3a", 0, 0, 0.4896], ["C", "3a", 0, 0, 0.6147], ["C", "3a", 0, 0, 0.7397], ["C", "3a", 0, 0, 0.8646]], "relaxed_in": "r²SCAN", "before_relaxation": {"source": "a measured one from the Crystallography Open Database", "space_group": "R3m", "cell": {"a": 3.082, "c": 60.49}, "sites": [["Si", "3a", 0, 0, 0], ["Si", "3a", 0, 0, 0.083], ["Si", "3a", 0, 0, 0.208], ["Si", "3a", 0, 0, 0.291], ["Si", "3a", 0, 0, 0.458], ["Si", "3a", 0, 0, 0.583], ["Si", "3a", 0, 0, 0.708], ["Si", "3a", 0, 0, 0.833], ["C", "3a", 0, 0, 0.031], ["C", "3a", 0, 0, 0.114], ["C", "3a", 0, 0, 0.239], ["C", "3a", 0, 0, 0.323], ["C", "3a", 0, 0, 0.489], ["C", "3a", 0, 0, 0.614], ["C", "3a", 0, 0, 0.739], ["C", "3a", 0, 0, 0.864]]}}, "notes_on_the_results": {"notes": ["One structure of this formula that might lie lower, SiC (a second form in space group R3m, with 98 atoms in its primitive cell), went uncalculated, so the energy above the hull may be too low.", "Through its 4 C, each Si shares corners with 12 Si (Si–C–Si 109 to 110°).", "Another structure of this formula, a measured one (COD 9010158) in space group P6_3mc, is level with the crystal, and has nearly the same volume.", "The relaxed crystal is itself among the listed phases, one from the Materials Project, and the Materials Project or the COD lists a sample in its space group.", "No moments survive from a start with parallel spins.", "The band gap is indirect, from Γ to the zone-boundary point k = (0.5, 0, 0.5). The least direct gap lies at the zone-boundary point k = (0, 0.5, 1). Here k is in the reciprocal axes of the conventional cell."]}, "run_times": {"relaxation_and_ground_state": ["r²SCAN single point, 2 runs (16 atoms): 9 s (64 k-points, spin-polarised) and 12 s (289 k-points) on 4 vCPUs (AMD EPYC).", "r²SCAN relaxation (16 atoms, 64 k-points, 5 steps): 9 s on 4 vCPUs (AMD EPYC).", "r²SCAN single point with band energies, 2 runs (16 atoms, 64 k-points): 11 s (bands at 36 k-points) and 13 s (bands at 49 k-points) on 4 vCPUs (AMD EPYC).", "Together these used 3.6 vCPU-minutes."]}}